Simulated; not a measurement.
{"formula": "Bi4SiTe7", "space_group": "P-3m1", "property": "electronic permittivity and Born charges", "method": {"name": "HSE06 perturbation theory, with the ions held, on the structure from r²SCAN+rVV10", "program": "dft", "known_error": "In our tests of HSE06 on 19 crystals without moments, the electronic permittivity was typically 2% from the measured one, and at worst 35% too low."}, "notes": ["Those differ slightly, which adds to the error of any difference between the runs, and can by itself fail a check.", "The structure's stability wasn't tested in HSE06.", "The remaining notes are on the crystal's structure and ground state.", "Without spin–orbit coupling, the gap in r²SCAN+rVV10 of a compound of Pb, Bi or Po can be far wider than the real one, as it is in PbTe and Bi₂Te₃.", "With spin–orbit coupling a gap in r²SCAN+rVV10 is usually too narrow, so it needn't be nearer the real one than the gap without."], "caution": "Some of these results are doubtful; see the notes after them.", "structure": {"cell": {"a": 4.336, "c": 24.426}, "sites": [["Bi", "2d", "1/3", "2/3", 0.1502], ["Bi", "2d", "1/3", "2/3", 0.4154], ["Si", "1a", 0, 0, 0], ["Te", "1b", 0, 0, 0.5], ["Te", "2c", 0, 0, 0.2217], ["Te", "2d", "1/3", "2/3", 0.6559], ["Te", "2d", "1/3", "2/3", 0.936]], "relaxed_in": "r²SCAN+rVV10", "starting_structure": "a calculated one from the Alexandria database"}, "values": {"electronic_permittivity": null, "refractive_index": null, "principal_refractive_indices": null, "birefringence": null, "reflectance_below_the_gap": null, "electronic_polarisability_Å3_per_formula_unit": null, "electronic_permittivity_tensor": null, "born_charges_e": null}, "ground_state": {"method": "r²SCAN+rVV10", "program": "dft", "energy_above_hull_meV_per_atom": 76, "magnetic_order": "none"}, "notes_on_the_results": {"notes": ["The numbers that follow are only as calculated, and are too unsure to count as results. The response to a field didn't converge with the k-points of our usual mesh, and no finer one was run.", "Electronic permittivity ε∞, with the ions held: 26.73 in the plane of a and b and 18.20 along c, with a mean of 23.89. Well below the gap and above the vibrations, the mean gives a refractive index of 4.888, and the birefringence is 0.904, with the lower index for a field along c.", "Born charges in e, as means over directions, with their range over an element's sites: Bi +6.18 to +6.65, Si +6.79, Te −6.23 to −3.38.", "Where the gap without exact exchange is narrow or closed, as it is here, HSE06's electronic permittivity can be far off.", "Spin–orbit coupling closes the gap in r²SCAN+rVV10, so these values, which leave it out, may be far off.", "The remaining notes are on the crystal's structure and ground state.", "Spin–orbit coupling takes the ground state's density of states at the Fermi level from 0.00 to 0.02 per eV per atom."]}, "run_times": {"this_property": ["HSE06 single point (12 atoms, 25 k-points): 21 s on 16 vCPUs (AMD EPYC).", "HSE06 DFPT permittivity and Born charges with their ground state (12 atoms, 25 k-points): 8.0 min on 32 vCPUs (AMD EPYC).", "r²SCAN DFPT permittivity and Born charges with their ground state (12 atoms, 25 k-points): 49 s on 16 vCPUs (AMD EPYC).", "r²SCAN DFPT permittivity and Born charges with their ground state (12 atoms, 144 k-points, 288-point k-mesh for the density and further k-points of its own for the field's response): 1.7 min on 16 vCPUs (AMD EPYC).", "Together these used 5.0 vCPU-hours."]}}